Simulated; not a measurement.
{"formula": "Gd5Fe2B6", "space_group": "R-3m", "property": "surface energy and work function", "of": {"face": "(1 0 -1 1)", "termination": "half a plane of B, with Gd at 0.39 Å, Gd at 1.15 Å, 2 B at 1.54 Å and Fe at 1.75 Å beneath it as cut"}, "method": {"name": "r²SCAN on a slab", "program": "dft", "known_error": "In our r²SCAN tests on four faces of Fe and Ni, work functions were 0.25 to 1.0 eV too low, and Fe's mean surface energy matched measurement; other magnets' are untested."}, "notes": ["The slab was started in the crystal's magnetic order, and no other was tried at the face.", "The surface stress is rough: in our test on one face of a metal, it went from 0.8 to 1.9 N/m with the mesh and the thickness.", "The moments are sizes, for each element's outermost atoms, however deep those lie. Each is within a sphere whose radius is about 0.4 of its atom's shortest bond, so a change in that bond at the face changes the value by that alone.", "The cut leaves half of one plane on each side, and a face that ends in a whole plane can have very different values.", "The slab is bare and stoichiometric. A learned potential (PET-OMat, with Tb for Gd) chose its cut and starting positions, from which r²SCAN relaxed it. A reconstruction may have been missed, and no other thickness was tried.", "The remaining notes are on the crystal's structure and ground state.", "r²SCAN can give a metal moments that are too large, or that the real one lacks, and can choose the wrong order."], "structure": {"cell": {"a": 5.421, "c": 23.984}, "sites": [["Gd", "3a", 0, 0, 0], ["Gd", "6c", 0, 0, 0.2501], ["Gd", "6c", 0, 0, 0.4165], ["Fe", "6c", 0, 0, 0.1196], ["B", "18g", 0.333, 0, 0.5]], "relaxed_in": "r²SCAN", "starting_structure": "a calculated one from the Open Quantum Materials Database", "slab": {"atoms": 78, "thickness_A": 13.8, "surface_cell": {"a": 8.59, "b": 10.84, "gamma": 71.6}}}, "values": {"surface_energy_J_per_m2": 1.6, "work_function_eV": 2.71, "tensile_surface_stress_averaged_over_directions_N_per_m": 1.9, "outer_atoms_move_out_from_slab_middle_A": {"B": -0.27}, "moment_within_spheres_of_topmost_atoms_μB": {"Gd": 7.08, "Fe": {"least": 1.47, "greatest": 2.14}}, "their_moment_within_spheres_in_the_crystal_μB": {"Gd": 7.15, "Fe": 1.71}}, "ground_state": {"method": "r²SCAN", "program": "dft", "energy_above_hull_meV_per_atom": 0, "magnetic_order": "ferrimagnetic"}, "notes_on_the_results": {"notes": ["The cut breaks 18.1 Gd–B (2.70 Å), 18.1 Gd–Gd (3.13 to 3.71 Å), 9.1 Gd–Fe (3.25 Å), 4.5 B–B (1.81 Å) and 4.5 Fe–B (2.13 Å) bonds per nm², for the two new faces together.", "Another cut of this face gives 1.62 J/m², as the mean of its two sides."]}, "run_times": {"this_property": ["The learned potential PET-OMat, first guess at the structure, which DFT may not use (13 atoms): 9 s on 4 vCPUs (AMD EPYC).", "The learned potential PET-OMat, screening and relaxations of candidate slabs, 3 runs (at most 96 atoms): from 78 s (1 face) to 5.8 min (14 faces) on 16 vCPUs (AMD EPYC), summing to 8.5 min.", "r²SCAN relaxation in a fixed cell, 5 runs (spin-polarised, cell with vacuum): from 88 s (26 atoms, 49 k-points, 5 steps) to 14 min (78 atoms, 20 k-points, 7 steps) on 16 vCPUs, summing to 38 min.", "r²SCAN relaxation in a fixed cell (78 atoms, 20 k-points, spin-polarised, cell with vacuum, 11 steps): 30 min on 32 vCPUs (Intel Xeon).", "r²SCAN single point, 12 runs (spin-polarised): from 64 s (13 atoms, 900 k-points) to 26 min (78 atoms, 35 k-points, cell with vacuum) on 16 vCPUs, summing to 1.7 h.", "Together these used 55 vCPU-hours.", "These runs were for 6 cuts of its faces together."]}}